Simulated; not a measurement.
{"formula": "BaNiSi", "space_group": "P4/nmm", "property": "plasma frequency and Fermi velocity", "method": {"name": "r²SCAN+rVV10", "program": "The DFT code and BoltzTraP2 26.3.1", "known_error": "In our tests on 28 metals, its plasma frequencies missed the measured ones by 13% in the median and were mostly too high, most of all in the magnets Fe and FeSn, at 1.7 and 2.6 times the measured."}, "notes": ["BoltzTraP2 interpolated the bands from 315 irreducible k-points. The sums over the Fermi surface are at 300 K, without spin–orbit coupling. The plasma frequency is Drude's, unscreened. All electrons are taken to have one mean free path λ, which isn't calculated. Correlations that make electrons heavier are left out."], "structure": {"origin_choice": 2, "cell": {"a": 4.012, "c": 9.881}, "sites": [["Ba", "2c", 0.25, 0.25, 0.2861], ["Ni", "2a", 0.75, 0.25, 0], ["Si", "2c", 0.25, 0.25, 0.8919]], "relaxed_in": "r²SCAN+rVV10", "starting_structure": "a calculated one from the Open Quantum Materials Database"}, "values": {"plasma_frequency_eV": 3.73, "rms_fermi_velocity_1e5_m_per_s": 5.35, "resistivity_times_mean_free_path_1e-16_ohm_m2": 19.3, "lowest_plasma_frequency_eV": 1.83, "highest_plasma_frequency_eV": 4.39, "resistivity_times_mean_free_path_along_best_axis_1e-16_ohm_m2": 14.2, "resistivity_times_mean_free_path_along_worst_axis_1e-16_ohm_m2": 70.0}, "ground_state": {"method": "r²SCAN+rVV10", "program": "dft", "energy_above_hull_meV_per_atom": 22, "magnetic_order": "none"}, "notes_on_the_results": {"notes": ["The plasma frequency is 4.39 eV in the ab plane and 1.83 along c, with a root mean square of 3.73. On their own k-mesh, these sums have 0.49 states per eV and atom at the Fermi level.", "The resistivity times λ is 14.2 × 10⁻¹⁶ Ω m² in the ab plane and 70.0 along c, with a harmonic mean of 19.3.", "The remaining notes are on the crystal's structure and ground state.", "The crystal lies 22 meV per atom above another structure of this formula, one from our own calculations in space group C2/m."]}, "run_times": {"this_property": ["r²SCAN+rVV10 single point with band energies (6 atoms, 294 k-points, bands at 56 k-points): 21 s on 4 vCPUs (Intel Xeon).", "r²SCAN+rVV10 single point with band energies, 4 runs (6 atoms, 294 k-points): from 4 s (bands at 135 k-points) to 9 s (bands at 320 k-points) on 16 vCPUs, summing to 25 s.", "BoltzTraP2, band interpolation and Boltzmann transport, 3 runs (6 atoms, 4 bands): from 3 s (56 irreducible k-points) to 3 s (315 irreducible k-points) on 4 vCPUs (AMD EPYC), summing to 9 s.", "Together these used 8.7 vCPU-minutes."]}}